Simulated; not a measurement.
{"formula": "NiCO3", "space_group": "Pnma", "property": "magnetic ordering temperature, exchange couplings and magnons", "method": {"name": "r²SCAN+U (U = 2.4 eV on Ni) fit to collinear orders' energies, with a classical Monte Carlo", "program": "The DFT code and UppASD 6.0.2", "known_error": "On oxides and fluorides with a U it was mostly too low, and came within a quarter of the measured ordering temperature for 7 of 9 in our first test but only 1 of 11 in a second, where it gave 0.1 to 2 times the measured one, and it was far too high for a ferromagnetic iodide."}, "notes": ["The couplings are from the energies of collinear orders, with the relaxed crystal held. 15 runs were made, in cells of up to 40 atoms. The k-meshes have 24 to 48 points.", "The magnons are from linear spin-wave theory without anisotropy.", "The Curie–Weiss temperature is much rougher than an ordering temperature, and can have the wrong sign where couplings compete.", "A coupling's neighbours are the number of such pairs that an atom of its first site has, on average.", "With the same couplings, quantum spins S would have mean-field and Curie–Weiss temperatures (S + 1)/S times as large as these classical ones.", "With a U the couplings and magnons may still be too strong. Classical spins order too low, which can hide that in the temperature.", "The remaining notes are on the crystal's structure and ground state.", "In our tests on oxides of divalent Mn or Ni, the gap in r²SCAN with a U was mostly too narrow, by up to 1.8 eV.", "r²SCAN+U can choose the wrong magnetic order, or give one to a crystal that really has none."], "values": {"neel_temperature_K": 40, "mean_field_temperature_K": 72, "curie_weiss_temperature_K": -67, "model_keeps_the_order": true, "magnon_bandwidth_meV": 19, "fastest_magnon_speed_km_per_s": 10, "slowest_magnon_speed_km_per_s": 3.2, "mean_spins_with_what_they_induce_μB": {"Ni": 2.0}, "chief_couplings": [{"pair": "Ni–Ni", "distance_Å": 3.63, "neighbours": 4, "spins": "parallel", "J_meV": 0.11}, {"pair": "Ni–Ni", "distance_Å": 3.7, "neighbours": 2, "spins": "opposed", "J_meV": -7.42}, {"pair": "Ni–Ni", "distance_Å": 4.36, "neighbours": 2, "spins": "parallel", "J_meV": 0.1}, {"pair": "Ni–Ni", "distance_Å": 5.18, "neighbours": 4, "spins": "opposed", "J_meV": -0.75}, {"pair": "Ni–Ni", "distance_Å": 5.18, "neighbours": 4, "spins": "opposed", "J_meV": 0.1}, {"pair": "Ni–Ni", "distance_Å": 5.71, "neighbours": 4, "spins": "opposed", "J_meV": -0.14}]}, "measured": ["Measured on NiCO3 (R-3c): Néel temperature 30 K.", "Measured on NiCO3 (R-3c): Néel temperature 24 K (by magnetisation, on a powder).", "Measured on NiCO3 (R-3c): Néel temperature 25 K."], "structure": {"cell": {"a": 5.804, "b": 7.394, "c": 4.357}, "sites": [["Ni", "4a", 0, 0, 0], ["C", "4c", 0.1335, 0.25, 0.4972], ["O", "4c", 0.0512, 0.25, 0.2249], ["O", "8d", 0.1808, 0.0995, 0.6317]], "relaxed_in": "r²SCAN+U (U = 2.4 eV on Ni)", "starting_structure": "a calculated one from the Open Quantum Materials Database"}, "ground_state": {"method": "r²SCAN+U", "program": "dft", "energy_above_hull_meV_per_atom": 56, "magnetic_order": "antiferromagnetic"}, "notes_on_the_results": {"notes": ["They are fitted to E = −Σ J e·e over pairs of unit vectors, so a positive J favours parallel spins. There are 7 couplings, out to 5.8 Å, which take in those of longer bonds. Of the couplings, 1 is too small to tell from none, and taken as none. The fit misses the energies by 0.03 meV per spin, where those energies span 18 meV per spin.", "All of one atom's couplings add up to: Ni +18.6 meV. In such a sum each counts as positive where it favours this order. In the model, parallel spins lie 18 meV per spin above this order, with the structure held.", "In the model this order is stable against every small turn, so no spiral, canting or other order lies lower.", "The remaining notes are on the crystal's structure and ground state.", "The crystal lies 56 meV per atom above another structure of this formula, a measured one (COD 9007712) in space group R-3c."]}, "run_times": {"this_property": ["r²SCAN+U single point, 9 runs (spin-polarised): from 16 s (20 atoms, 48 k-points) to 43 s (40 atoms, 24 k-points) on 4 vCPUs (AMD EPYC), summing to 4.2 min.", "r²SCAN+U single point, 6 runs (40 atoms, spin-polarised): from 7 s to 18 s (both of those: 30 k-points) on 16 vCPUs (AMD EPYC), summing to 87 s.", "UppASD, classical Heisenberg Monte Carlo temperature scan with the model's ground state and spin waves (4 spins and 40 couplings per cell, supercells of some thousands of spins): 30 s on 16 vCPUs (Intel Xeon).", "Together these used 48 vCPU-minutes."]}}